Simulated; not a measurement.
{"formula": "Cu3NiSe4", "space_group": "I-42m", "property": "Bader charges", "method": {"name": "r²SCAN, with Bader's analysis of the density", "program": "our DFT code", "known_error": "In our tests on over 100 crystals, our DFT code's and VASP's mean charges of an element differed by 0.01 e in the median, and by about 0.3 e at most, in perchlorates, where our DFT code's match a calculation with all the electrons."}, "notes": ["A Bader charge is not an oxidation state: in a salt it's usually smaller, and in an alloy it also counts how the atoms share the space.", "Our own script averages the atoms' charges, and gives any maximum of the density on a bond between two like atoms of a non-metal or metalloid to those atoms.", "Electrons between the atoms, as in an electride, count as an atom's unless the density has a maximum there.", "The remaining notes are on the crystal's structure and ground state.", "A non-collinear magnetic order, of which none was calculated, may be lower.", "Without a U, r²SCAN can turn an insulating sulfide or selenide with moments into a metal, as r²SCAN did GaV₄S₈ in our tests, though most such metals had no gap in HSE06 either.", "r²SCAN can give a metal moments that are too large, or that the real one lacks, and can choose the wrong order."], "caution": "The crystal's structure or ground state is in some doubt; see the notes after the results.", "values": {"mean_charges_e": {"Cu": 0.49, "Ni": 0.53, "Se": -0.5}, "mean_basin_volumes_Å3": {"Cu": 14.2, "Ni": 13.4, "Se": 25.8}}, "structure": {"cell": {"a": 5.421, "c": 10.849}, "sites": [["Cu", "2a", 0, 0, 0], ["Cu", "4d", 0, 0.5, 0.25], ["Ni", "2b", 0, 0, 0.5], ["Se", "8i", 0.2443, 0.2443, 0.3775]], "relaxed_in": "r²SCAN", "starting_structure": "a calculated one from the Open Quantum Materials Database"}, "ground_state": {"method": "r²SCAN", "program": "our DFT code", "energy_above_hull_meV_per_atom": 47, "magnetic_order": "antiferromagnetic", "kind_of_order_is_decided_in_this_method": false}, "notes_on_the_results": {"notes": ["The remaining notes are on the crystal's structure and ground state.", "The magnetic order is undecided, since the lowest states are too close to rank with confidence.", "In its magnetic order, a distortion strains the crystal by up to 0.4% and shifts atoms by up to 0.03 Å, which is averaged out in the structure that is given."]}, "run_times": {"this_property": ["Our DFT code, r²SCAN single point with Bader charges (16 atoms, 300 k-points, spin-polarised): 1.8 min on 16 vCPUs (AMD EPYC)."]}}